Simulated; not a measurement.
{"formula": "InAlAs2", "space_group": "P-4m2", "property": "point defect", "of": {"defect": "Si on Al's site"}, "method": {"name": "HSE06 supercell at one k-point, with the atoms held where r²SCAN+rVV10 left them after a search in PBEsol, and corrected for its size", "program": "VASP 6.6.1, with our DFT code for the band gap and the permittivities, and pydefect 0.10.1 for the correction", "known_error": "Twenty donors' levels were 0.13 eV from measured ones on average, but the eight deeper than 0.1 eV were 0.3 off and the worst 1.2."}, "notes": ["Charges from +1 to −1 were calculated, in a supercell of 48 atoms whose images lie 11.0 Å apart. There, at one mean-value k-point, away from Γ, VASP relaxed 13 defect structures with PBEsol, and then, with r²SCAN+rVV10, the best at each charge that the defect held. A relaxation stops, often at its first step in the second functional, once it is predicted to gain under 4 meV more in the first or 8 meV in the second, and that gain is counted. One that runs out of steps may have up to 50 meV left. The size correction (after Kumagai and Oba) uses a static permittivity of 12.1 to 12.3 by axis.", "Only the nearest neighbours are listed, so longer bonds may be left out.", "A shallow level's depth isn't the hybrid's own, since the model takes its mass and permittivity from the study in r²SCAN.", "The remaining notes are on the crystal's structure and ground state.", "The gap in r²SCAN+rVV10 is typically 20 to 30% too narrow, by our tests."], "caution": "The crystal's structure or ground state is in some doubt; see the notes after the results.", "structure": {"cell": {"a": 4.144, "c": 5.875}, "sites": [["In", "1a", 0, 0, 0], ["Al", "1c", 0.5, 0.5, 0.5], ["As", "2g", 0, 0.5, 0.2714]], "relaxed_in": "r²SCAN+rVV10", "starting_structure": "a calculated one, made by putting other elements into a structure from the Materials Project or the Crystallography Open Database and relaxing it with the learned potential PET-OMat"}, "values": {"host_band_gap_eV": 1.53, "stable_charges": [1, 0], "transition_levels": [{"charges": "+1/0", "above_valence_band_eV": 1.53, "below_conduction_band_eV": 0.0, "kind": "shallow donor"}]}, "ground_state": {"method": "r²SCAN+rVV10", "program": "our DFT code", "energy_above_hull_meV_per_atom": 12, "magnetic_order": "none"}, "notes_on_the_results": {"notes": ["VASP then ran HSE06 on three of the defect's structures and on the perfect cell, with the atoms held. Those are the states that were stable in r²SCAN or might become so, and the hybrid hasn't tested any other charge. The valence-band top is the perfect cell's highest level, moved by r²SCAN's step from its k-point to the true top, and the gap of 1.5 eV is HSE06's by our DFT code.", "As the Fermi level rises through the gap, the defect's charge goes from +1 to 0. (+1/0) is shallow: no deeper state of its electron was found, and a hydrogen-like model with a calculated band mass of 0.11 free-electron masses binds it by under 0.01 eV. No negative state was found to be stable in the gap (though the crossing (+1/−1) lies only 0.33 eV inside the conduction band).", "Counting from the valence-band top, the study from r²SCAN+rVV10's energies, in the same gap, has (+1/0) shallow, under 0.01 eV from the conduction-band bottom by a hydrogen-like model.", "At a charge of +1, it has 4 As at 2.40 Å, where Al had 4 As at 2.47 Å.", "The remaining notes are on the crystal's structure and ground state.", "Another structure of this formula, one from Alexandria in space group I-42d, lies 12 meV per atom below the crystal."]}, "run_times": {"this_property": ["Our DFT code, r²SCAN single point, 2 runs (4 atoms): 4 s (96 k-points) and 5 s (392 k-points) on 4 vCPUs (AMD EPYC).", "Our DFT code, r²SCAN single point with band energies, 3 runs (4 atoms): from 3 s (96 k-points, bands at 14 k-points) to 5 s (96 k-points, bands at 78 k-points) on 4 vCPUs (AMD EPYC), summing to 12 s.", "Our DFT code, HSE06 single point with band energies (4 atoms, 245 k-points, bands at 4 k-points): 38 s on 16 vCPUs (AMD EPYC).", "Our DFT code, r²SCAN DFPT Γ-point phonons, permittivity and Born charges with their ground state (4 atoms, 216 k-points, 1,000-point k-mesh for the density and further k-points of its own for the field's response): 79 s on 4 vCPUs (Intel Xeon 6975P-C).", "pydefect, finite-size charge corrections, 14 runs: 2 to 3 s each on 4 vCPUs (AMD EPYC), summing to 35 s.", "Its runs, timed or not, include those on the perfect crystal, and the semilocal search for the defect's structures."]}}